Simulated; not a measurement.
{"formula": "V3S4", "space_group": "C2/m", "property": "thermal expansion", "method": {"name": "the quasi-harmonic approximation to first order (Grüneisen's relation), by finite displacements in r²SCAN", "program": "The DFT code for the forces and stresses, with our own scripts for the phonons and their sums", "known_error": "In our test of r²SCAN on 24 metals, mostly elements, the mean coefficient near 300 K was typically 10% from the measured one, and nine in ten were within 27%, while along an axis r²SCAN and PBEsol differed by up to 7 × 10⁻⁶/K in seven metals, and by 17 in a layered one."}, "notes": ["The phonons are frozen waves at 4 special wavevectors, in supercells of up to 28 atoms, with the crystal pulled and pushed by up to 0.8%.", "The modes and the stiffness are kept as at 0 K, so above 300 K a real crystal's coefficient usually rises further than these do.", "The full quasi-harmonic approximation, which lets the crystal soften as it swells and here, as a simplification, takes each frequency as a straight line in the strain, is no surer than the first order.", "The listed modes are at the volume of 0 K, and their Grüneisen parameters are for pressure from all sides. A single mode's is less sure than a group's, above all at a low frequency.", "In a metal the axes are much less sure than their mean.", "Left out are defects, melting and other changes of phase, and any anharmonicity beyond the modes' shift with strain.", "The spins are held in their order of 0 K at every temperature, so the change of volume as that order is lost, as in Invar, is left out too, as is their heat capacity.", "Heat's excitation of an ion's low-lying d or f levels isn't calculated, so where such levels are unequally filled the axes can be far off.", "In our test of r²SCAN on magnetic metals, the mean coefficient was 1% too high for Fe, 18% too high for Co, 19% too low for Ni (against values from memory), and 2.4 times the measured one for Cr, which is near its Néel point.", "A mean coefficient is over the directions, and at one temperature unless a range is named. The bulk moduli are Reuss's bound. Those at 0 and 300 K are the static lattice's at those temperatures' volumes, so they have only the softening that comes from swelling. The modes are grouped by frequency, and their Grüneisen parameters are weighted by heat capacity. Those, the thermal pressures and any compliances are at the volume of 0 K with zero-point motion, and the mean coefficient is the thermal pressure over three times the modulus there.", "Wavevectors q are in the reciprocal axes of the conventional cell.", "The remaining notes are on the crystal's structure and ground state.", "r²SCAN can give a metal moments that are too large, or that the real one lacks, and can choose the wrong order.", "r²SCAN's large moments on V made several metals' volumes over 5% too large in our tests."], "caution": "The crystal's structure or ground state is in some doubt; see the notes after the results.", "structure": {"cell": {"a": 12.696, "b": 3.401, "c": 6.013, "beta": 116.42}, "sites": [["V", "2a", 0, 0, 0], ["V", "4i", 0.2596, 0, 0.2921], ["S", "4i", 0.1165, 0, 0.4458], ["S", "4i", 0.3645, 0, 0.0233]], "relaxed_in": "r²SCAN", "starting_structure": "a measured one from the Crystallography Open Database"}, "values": {"mean_linear_expansion_at_300_K_1e-6_per_K": 10.6, "expansion_by_axis_at_300_K_1e-6_per_K": {"a": 11.0, "b": 12.3, "c": 9.8}, "principal_expansions_at_300_K_1e-6_per_K": [7.9, 11.5, 12.3], "mean_linear_expansion_by_temperature_1e-6_per_K": {"100 K": 4.6, "200 K": 9.0, "300 K": 10.6, "400 K": 11.2, "500 K": 11.6, "700 K": 11.9, "1000 K": 12.1, "1300 K": 12.2}, "mean_linear_expansion_from_300_to_1000_K_1e-6_per_K": 11.7, "fully_quasi_harmonic_expansion_at_300_K_1e-6_per_K": 11.0, "electrons_part_of_expansion_1e-6_per_K": 0.1, "mean_gruneisen_parameter_at_300_K": 1.17, "mean_frequency_by_third_of_the_modes_cm-1": {"lowest": 153, "middle": 264, "highest": 340}, "gruneisen_parameter_by_third_of_the_modes": {"lowest": 1.0, "middle": 1.3, "highest": 1.2}, "part_of_mean_expansion_by_third_of_the_modes_1e-6_per_K": {"lowest": 3.3, "middle": 3.9, "highest": 3.3}, "thermal_pressure_at_300_K_MPa_per_K": 2.6, "zero_point_swelling_percent_of_volume": 0.67, "volume_at_300_K_Å3_per_atom": 16.81, "density_at_300_K_g_per_cm3": 3.97, "static_bulk_modulus_GPa": 82, "bulk_modulus_at_0_K_GPa": 81, "bulk_modulus_at_300_K_GPa": 79, "heat_capacity_at_constant_pressure_at_300_K_J_per_K_mol_atoms": 22.3, "specific_heat_at_300_K_J_per_g_K": 0.555, "electrons_part_of_heat_capacity_J_per_K_mol_atoms": 0.1, "calculated_wavevectors": [{"at": "q = (3/4, 1/4, 0)", "percent_of_zone": 25.0, "modes_as_cm-1_and_gruneisen_parameter": [[105, 0.4], [118, 1.1], [133, 0.6], [158, 1.3], [178, 1.09], [190, 0.89], [196, 1.12], [204, 1.13], [227, 1.25], [265, 1.09], [266, 1.39], [286, 1.65], [293, 1.23], [305, 1.39], [320, 1.01], [323, 1.57], [327, 1.22], [328, 1.09], [347, 1.12], [359, 1.37], [375, 0.97]]}, {"at": "q = (1/4, 1/4, 0)", "percent_of_zone": 25.0, "modes_as_cm-1_and_gruneisen_parameter": [[91, 1.1], [104, 1.0], [134, 1.0], [166, 0.8], [169, 0.6], [191, 1.72], [203, 1.67], [211, 1.11], [220, 1.22], [260, 1.13], [262, 1.31], [287, 1.29], [292, 1.56], [304, 1.22], [319, 1.28], [321, 1.13], [328, 1.21], [334, 1.39], [348, 1.27], [360, 0.96], [369, 1.22]]}, {"at": "q = (3/4, 1/4, −1/2)", "percent_of_zone": 25.0, "modes_as_cm-1_and_gruneisen_parameter": [[117, 0.9], [137, 1.6], [140, 0.7], [155, 0.7], [160, 1.0], [174, 1.01], [193, 1.26], [209, 1.58], [218, 1.5], [256, 1.04], [268, 1.33], [287, 1.68], [299, 1.13], [306, 1.37], [314, 1.35], [317, 1.07], [329, 1.39], [336, 1.23], [346, 1.28], [363, 1.04], [367, 1.1]]}, {"at": "q = (1/4, 1/4, −1/2)", "percent_of_zone": 25.0, "modes_as_cm-1_and_gruneisen_parameter": [[120, 0.4], [128, 0.8], [139, 0.9], [145, 1.1], [162, 0.9], [174, 1.25], [198, 1.09], [226, 1.6], [229, 1.19], [259, 1.01], [266, 1.42], [288, 1.19], [293, 1.37], [303, 1.46], [313, 1.25], [320, 1.17], [335, 1.4], [338, 1.21], [350, 0.99], [358, 1.35], [368, 1.0]]}]}, "measured": ["Measured: volume 15.62 Å³/atom (diffraction)."], "ground_state": {"method": "r²SCAN", "program": "dft", "energy_above_hull_meV_per_atom": 0, "magnetic_order": "antiferromagnetic"}, "notes_on_the_results": {"notes": ["As a check, a set that samples the zone more coarsely (2 special wavevectors, in supercells of up to 42 atoms) gives a mean coefficient of 10.4 × 10⁻⁶/K and a mean Grüneisen parameter of 1.15, both at 300 K. In one direction the two sets' coefficients differ by up to 1.1 × 10⁻⁶/K. Both sets were chosen by the learned potential PET-OMat, which gives 10.5 × 10⁻⁶/K for the mean coefficient at 300 K, on a structure that the potential relaxed and DFT didn't.", "In the coarser set of wavevectors, the Grüneisen parameters of the groups of modes differ by up to 0.03, and their mean frequencies by up to 1%.", "No mode at these wavevectors has a negative Grüneisen parameter.", "In so low a symmetry the expansion's principal directions needn't be the cell's axes. That of the lowest coefficient lies at 69° to a, 90° to b and 47° to c, and that of the highest at 90° to a, 0° to b and 90° to c. At the rate that holds at 300 K, β changes by +0.17° for each 1000 K.", "In DFT the crystal has no imaginary mode at the wavevectors that were calculated for these numbers, near the volume that zero-point motion gives it. The electrons are smeared by 0.25 eV, which can hide an instability that comes from states near the Fermi level. The crystal is stable throughout the zone in the learned potential PET-OMat, on a structure that the potential relaxed and DFT didn't.", "A separate calculation of its harmonic spectrum, by frozen waves, found no imaginary mode at its own wavevectors.", "The remaining notes are on the crystal's structure and ground state.", "Its volume ends 6% larger than in the measured structure from which it began, which is beyond the usual error.", "In its magnetic order, a distortion strains the crystal by up to 1.0% and shifts atoms by up to 0.02 Å, which is averaged out in the structure that is given.", "The ground state's bands, in r²SCAN, touch or overlap only slightly, and that functional can close a real gap."]}, "run_times": {"this_property": ["The learned potential PET-OMat, relaxation, and quasi-harmonic phonons in supercells (7-atom unit cell): 2.0 min on 4 vCPUs (AMD EPYC).", "r²SCAN single point, 590 runs (spin-polarised): from 18 s (14 atoms, 120 k-points, 551 eV cutoff) to 3.2 min (42 atoms, 48 k-points) on 16 vCPUs, summing to 9.3 h.", "Together these used 149 vCPU-hours."]}}